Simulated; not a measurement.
{"formula": "Bi2Ga4O9", "space_group": "Pbam", "property": "the elastic constants, and the bulk, shear and Young's moduli", "method": {"name": "small strains, starting from the crystal as relaxed in LDA", "program": "our DFT code", "run_in": "LDA", "as_run": ["Our DFT code strained the relaxed crystal, in LDA."], "in_general": "The cell is strained slightly along each independent direction, its atoms are relaxed, and the elastic constants are read from the stresses, in the ground state's own method and magnetic order. The moduli are Hill's means for a dense polycrystal at 0 K. They say how a perfect crystal gives at first, and nothing of when it yields or breaks. Our DFT code, VASP or ABINIT gives the forces and stresses, and our own scripts fit the constants to them. Outside our DFT code they also relax the atoms, and they correct VASP's stress for its cutoff."}, "notes": ["Our DFT code strained the relaxed crystal, in LDA."], "structure": {"cell": {"a": 7.796, "b": 8.248, "c": 5.857}, "sites": [["Bi", "4g", 0.1682, 0.3301, 0], ["Ga", "4e", 0, 0, 0.2573], ["Ga", "4h", 0.1479, 0.6659, 0.5], ["O", "2d", 0, 0.5, 0.5], ["O", "4g", 0.1508, 0.0673, 0], ["O", "4h", 0.131, 0.0948, 0.5], ["O", "8i", 0.1289, 0.7928, 0.2409]], "relaxed_in": "LDA", "starting_structure": "a measured one from the Crystallography Open Database"}, "values": {"bulk_modulus_in_GPa": 104, "shear_modulus_in_GPa": 56, "Young's_modulus_in_GPa": 141}, "notes_on_the_results": {"notes": ["Elastic constants in GPa (atoms relaxed under strains of about 1%, x along a and y in the plane of a and b): C₁₁ = 134, C₁₂ = 78.5, C₁₃ = 63.0, C₂₂ = 169, C₂₃ = 71.9, C₃₃ = 220, C₄₄ = 65.9, C₅₅ = 44.1, C₆₆ = 76.6.", "A polycrystal, by Hill's mean: bulk modulus 104 GPa, shear modulus 55.6 GPa, Young's modulus 141 GPa, Poisson's ratio 0.27."]}, "run_times": {"this_calculation": ["Our DFT code, LDA relaxation in a fixed cell for the elastic constants, 7 runs (30 atoms, 48 k-points): from 7 s (2 steps) to 40 s (5 steps) on 16 vCPUs, summing to 2.8 min."]}}